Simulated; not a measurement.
{"material": "amorphous SiO₂/largely crystalline HfO₂ with an oxide layer of 75% Sr and 25% Tc", "family": "dipole layers between amorphous silica and largely crystalline hafnia", "design": {"dopant": "Tc", "codopant": "Sr", "share": 75}, "added_cations_1e14_per_cm2": {"Sr": 5.44, "Tc": 1.81}, "method": "Learned potentials made this structure. NEP89 quenched the two films, and PET-MAD relaxed them, and then, with every mass set to 25 u, melted the middle of the stack at 5000 K, held it at 3200 K for 4.5 ps, cooled it to 1400 K in 9 ps and then to 100 K, and relaxed it. r²SCAN at 500 eV (PAW, Γ point, dipole correction) then relaxed it for up to 12 steps, towards 0.12 eV/Å. Atoms tagged 0 stayed where the potentials put them, and those tagged 2 moved as one body. The undoped stacks' and crystalline oxides' values were calculated beforehand in the DFT code, with the same PAW files. A threshold shift is the vacuum step of a blank, which is the same stack with a layer of HfO₂, less this stack's. In trials with Tc alone, no chain of bonds joined the silica to the hafnia in 8 of 11 cells. The shift of such a cell is that of two separate faces with the oxide between them, and not of a bonded gate stack.", "check_against_measurements": "This method missed its check: for six elements, differences between mean shifts were 0.32 V off, where 0.25 was allowed and predicting no change gives 0.44. That supports a large change's direction, and not its size. The other quantities are unchecked. Measured with Sr alone, in other stacks: the most negative of five caps of unknown dose (Kirsch et al., Applied Physics Letters, 2008), whose shifts were 0.25 to 0.6 V in size (Sivasubramani et al., VLSI Symposium 2007). No measured shift was compared for Tc.", "limits": "There is no silicon channel, gate metal or fixed charge, and the layer was put at the interface by hand. The potentials have no explicit long-range electrostatics. PET-MAD's energies favour large dipoles more than r²SCAN's do, so it probably exaggerates differences between layers. The slab's free faces can set its gap. The melt's height is fixed by an assumed volume for each oxide, which the added thickness mostly repeats.", "note": "This is one small glass. Its step scatters from glass to glass by 0.6 to 1.2 V, depending on the layer, so only the mean of many is a prediction. A state's shares are as the DFT code divides it among the atoms, and another division would give other shares.", "zero_of_the_shifts": "The blank only adds HfO₂ to HfO₂, which should shift nothing, yet its vacuum step lies 0.26 ± 0.05 V from that of the stack with no layer, for an unknown cause. So the zero of these shifts is unsure by about that much, and those from the blank were mostly more negative than the measured ones.", "threshold_shift_of_all_cells_V": {"mean": -0.883, "standard_error": 0.09, "cells": 110, "mean_from_the_stack_with_no_layer": -0.602}, "r2SCAN": {"vacuum_step_hafnia_less_silica_eV": -0.618, "slab_gap_eV": 1.531, "highest_filled_state_shares": {"O": 0.94, "Si": 0.0, "Hf": 0.04, "Sr": 0.01, "Tc": 0.0}, "lowest_empty_state_shares": {"O": 0.46, "Si": 0.0, "Hf": 0.02, "Sr": 0.01, "Tc": 0.51}, "threshold_shift_V": -1.042, "largest_force_left_eV_per_angstrom": 0.087, "dopants": {"Sr": {"effective_coordination_number": 4.97, "oxygen_bond_angstrom": 2.531, "share_of_its_oxygens_on_Si": 0.41, "share_of_its_oxygens_on_Hf": 0.63}, "Tc": {"effective_coordination_number": 4.15, "oxygen_bond_angstrom": 1.743, "share_of_its_oxygens_on_Si": 0.11, "share_of_its_oxygens_on_Hf": 0.44}}, "Si_O_Si_bridges": 44, "oxygens_on_one_Si": 9, "O_O_bonds": 0}, "structure_from_the_learned_potentials": {"cell_angstrom": [10.5, 10.5, 30.0], "elements": "O O O O O O Si O O O O Si O Si O O O O O O Si Si O O O Si O O Si Si O O Si O O O Si Si O O O Si O Si O Si O O O O O Si Si Si O O Si Si O Si O Si O Si O O O Si O O O Si O Hf Hf O O Hf O Hf Hf O O Hf O O Hf O O O O O Hf Hf Hf O O O O O O Hf O Hf O O O Hf O Hf O Hf Hf Hf O O Hf O O O O O O Hf O O O O O O O O Hf O O O Hf Hf O O Hf Hf O O O O O O O Sr O O Sr Sr Sr Sr O Tc O Sr O O O O Tc", "tags": "011100101001001010101011100101000010110010110100011001110010010011011101122211221122222221111111222122221222111221111121211112221121122121222111111111111111111111111", "positions_angstrom": [[5.513, 0.102, 5.568], [9.943, 0.794, 10.046], [9.946, 6.298, 12.094], [5.944, 6.818, 10.356], [1.048, 9.253, 6.331], [4.401, 6.578, 8.456], [4.451, 3.411, 9.776], [0.268, 1.223, 5.527], [8.637, 4.79, 16.127], [9.171, 1.807, 7.513], [7.974, 6.078, 5.399], [9.651, 3.781, 15.289], [6.774, 4.021, 6.377], [9.333, 6.546, 8.14], [10.261, 0.901, 12.58], [2.059, 8.61, 8.645], [1.574, 9.883, 10.981], [5.366, 3.629, 8.458], [9.287, 6.677, 9.728], [2.837, 3.448, 9.018], [5.012, 7.701, 9.419], [8.251, 4.642, 6.177], [4.811, 4.556, 10.913], [7.95, 8.125, 11.629], [5.765, 7.157, 12.714], [6.03, 10.327, 8.582], [4.247, 4.987, 6.414], [6.729, 0.428, 9.87], [10.263, 1.562, 8.665], [2.272, 8.603, 10.242], [8.074, 7.434, 7.586], [4.642, 2.486, 6.16], [9.298, 1.867, 5.893], [9.106, 3.44, 5.455], [1.614, 2.018, 11.007], [2.879, 0.58, 6.067], [6.029, 0.876, 11.23], [1.024, 6.057, 11.754], [4.71, 0.629, 8.041], [7.489, 8.835, 5.472], [0.534, 4.576, 15.135], [4.408, 0.924, 6.451], [1.641, 7.262, 10.893], [1.96, 4.937, 14.44], [7.22, 0.104, 7.528], [5.934, 5.749, 11.713], [5.75, 8.758, 8.345], [9.016, 5.047, 7.566], [2.831, 7.26, 6.511], [6.929, 1.766, 12.179], [2.169, 7.978, 17.524], [1.318, 0.357, 6.447], [1.547, 7.996, 7.238], [1.534, 3.328, 10.025], [1.75, 5.949, 13.179], [1.204, 4.642, 10.933], [7.268, 7.373, 6.152], [4.265, 6.544, 6.834], [5.733, 9.89, 11.911], [5.257, 3.793, 6.846], [1.049, 0.831, 7.984], [6.598, 8.572, 12.541], [5.643, 7.14, 6.192], [7.098, 10.354, 5.916], [4.766, 1.955, 10.658], [3.9, 8.516, 10.319], [0.276, 7.023, 7.52], [0.616, 0.689, 11.268], [7.609, 5.436, 11.438], [0.17, 3.086, 9.164], [8.124, 0.929, 5.255], [8.626, 6.711, 11.21], [2.153, 9.829, 21.157], [0.384, 1.938, 24.315], [0.385, 7.193, 24.313], [5.637, 3.091, 24.736], [8.168, 3.528, 18.503], [6.88, 4.228, 14.798], [9.139, 8.343, 24.737], [9.136, 9.778, 23.209], [7.353, 0.184, 20.461], [5.928, 4.746, 13.13], [2.13, 8.341, 24.739], [7.384, 7.194, 24.318], [7.384, 0.689, 22.728], [3.884, 0.689, 22.726], [2.135, 4.527, 23.216], [5.635, 8.342, 24.745], [9.135, 5.9, 24.686], [5.735, 5.188, 16.228], [8.03, 0.511, 18.578], [3.528, 3.511, 16.642], [3.835, 8.983, 20.34], [0.453, 0.291, 20.412], [7.376, 3.765, 20.349], [9.678, 1.973, 20.146], [7.388, 3.415, 22.921], [3.885, 5.94, 22.731], [0.388, 5.932, 22.733], [5.172, 7.307, 20.555], [0.386, 3.406, 22.924], [3.884, 7.191, 24.317], [5.632, 0.651, 24.683], [2.134, 9.776, 23.208], [1.715, 1.929, 20.155], [0.385, 8.656, 22.914], [2.138, 5.899, 24.687], [5.636, 4.532, 23.212], [3.556, 3.984, 19.162], [9.362, 1.943, 18.028], [5.594, 4.562, 21.068], [5.634, 9.779, 23.214], [9.139, 4.529, 23.215], [7.243, 7.205, 20.709], [2.575, 7.271, 20.398], [9.166, 4.269, 21.139], [0.51, 3.61, 20.24], [6.552, 1.991, 20.444], [2.133, 3.088, 24.744], [2.71, 5.977, 15.541], [3.885, 3.414, 22.927], [0.163, 5.718, 19.462], [2.12, 4.612, 21.151], [3.834, 5.653, 20.416], [8.975, 7.232, 17.559], [9.134, 0.648, 24.681], [3.886, 8.662, 22.928], [0.384, 0.682, 22.73], [8.691, 9.658, 16.354], [5.577, 9.887, 21.108], [7.384, 5.941, 22.733], [3.745, 10.334, 18.968], [9.158, 9.194, 18.175], [9.135, 3.09, 24.741], [5.633, 5.9, 24.686], [0.247, 3.524, 18.237], [7.385, 1.945, 24.311], [0.471, 7.186, 20.752], [7.384, 8.663, 22.927], [2.134, 0.646, 24.68], [3.884, 1.941, 24.312], [9.151, 5.363, 18.153], [4.392, 6.041, 18.295], [0.214, 8.774, 19.578], [5.787, 3.34, 18.231], [2.166, 8.741, 14.945], [2.755, 3.655, 14.087], [6.259, 2.5, 14.932], [0.213, 0.398, 18.269], [8.418, 0.622, 14.372], [9.139, 10.119, 21.161], [9.685, 2.316, 15.991], [7.072, 7.859, 15.983], [4.121, 2.018, 20.675], [8.867, 3.064, 11.59], [2.384, 1.493, 17.77], [8.766, 3.629, 13.926], [2.91, 7.713, 16.043], [7.127, 9.068, 13.957], [4.551, 2.713, 13.144], [4.556, 8.163, 16.153], [9.102, 7.34, 21.286], [7.509, 8.73, 19.435], [7.555, 5.738, 19.418], [4.655, 4.413, 17.57]]}, "structure_after_r2SCAN": {"cell_angstrom": [10.5, 10.5, 30.0], "elements": "O O O O O O Si O O O O Si O Si O O O O O O Si Si O O O Si O O Si Si O O Si O O O Si Si O O O Si O Si O Si O O O O O Si Si Si O O Si Si O Si O Si O Si O O O Si O O O Si O Hf Hf O O Hf O Hf Hf O O Hf O O Hf O O O O O Hf Hf Hf O O O O O O Hf O Hf O O O Hf O Hf O Hf Hf Hf O O Hf O O O O O O Hf O O O O O O O O Hf O O O Hf Hf O O Hf Hf O O O O O O O Sr O O Sr Sr Sr Sr O Tc O Sr O O O O Tc", "tags": "011100101001001010101011100101000010110010110100011001110010010011011101122211221122222221111111222122221222111221111121211112221121122121222111111111111111111111111", "positions_angstrom": [[5.513, 0.102, 5.568], [9.943, 0.798, 10.043], [9.973, 6.345, 12.09], [5.941, 6.848, 10.347], [1.048, 9.253, 6.331], [4.401, 6.578, 8.456], [4.446, 3.442, 9.781], [0.268, 1.223, 5.527], [8.655, 5.11, 16.084], [9.171, 1.807, 7.513], [7.974, 6.078, 5.399], [9.634, 4.058, 15.268], [6.774, 4.021, 6.377], [9.333, 6.546, 8.14], [10.261, 0.989, 12.578], [2.059, 8.61, 8.645], [1.571, 9.917, 10.982], [5.366, 3.629, 8.458], [9.286, 6.684, 9.726], [2.837, 3.448, 9.018], [4.998, 7.717, 9.413], [8.251, 4.642, 6.177], [4.813, 4.591, 10.908], [7.978, 8.184, 11.623], [5.781, 7.264, 12.696], [6.03, 10.327, 8.582], [4.247, 4.987, 6.414], [6.722, 0.466, 9.858], [10.263, 1.562, 8.665], [2.272, 8.643, 10.239], [8.074, 7.434, 7.586], [4.642, 2.486, 6.16], [9.298, 1.867, 5.893], [9.106, 3.44, 5.455], [1.61, 2.048, 10.994], [2.879, 0.58, 6.067], [6.033, 0.931, 11.222], [1.038, 6.085, 11.707], [4.71, 0.629, 8.041], [7.489, 8.835, 5.472], [0.541, 4.793, 15.065], [4.408, 0.924, 6.451], [1.64, 7.293, 10.853], [2.001, 5.036, 14.412], [7.22, 0.104, 7.528], [5.938, 5.835, 11.723], [5.75, 8.758, 8.345], [9.016, 5.047, 7.566], [2.831, 7.26, 6.511], [6.933, 1.83, 12.174], [1.982, 8.345, 17.152], [1.318, 0.357, 6.447], [1.547, 7.996, 7.238], [1.524, 3.346, 10.004], [1.85, 5.951, 13.077], [1.168, 4.673, 10.879], [7.268, 7.373, 6.152], [4.265, 6.544, 6.834], [5.743, 9.955, 11.91], [5.257, 3.793, 6.846], [1.049, 0.831, 7.984], [6.637, 8.662, 12.546], [5.643, 7.14, 6.192], [7.098, 10.354, 5.916], [4.77, 1.995, 10.666], [3.899, 8.549, 10.313], [0.276, 7.023, 7.52], [0.609, 0.727, 11.27], [7.613, 5.506, 11.461], [0.17, 3.088, 9.138], [8.124, 0.929, 5.255], [8.646, 6.763, 11.218], [2.113, 10.313, 21.142], [0.325, 2.415, 24.297], [0.326, 7.67, 24.296], [5.578, 3.568, 24.719], [8.134, 3.949, 18.486], [6.868, 4.497, 14.83], [9.08, 8.819, 24.72], [9.077, 10.254, 23.192], [7.292, 0.62, 20.448], [5.886, 4.87, 13.136], [2.071, 8.817, 24.722], [7.325, 7.671, 24.3], [7.325, 1.165, 22.711], [3.825, 1.165, 22.709], [2.076, 5.004, 23.199], [5.576, 8.819, 24.728], [9.076, 6.377, 24.669], [5.794, 5.575, 16.234], [7.981, 0.932, 18.565], [3.631, 3.867, 16.69], [3.777, 9.452, 20.319], [0.41, 0.725, 20.392], [7.3, 4.211, 20.329], [9.651, 2.415, 20.13], [7.329, 3.892, 22.904], [3.826, 6.416, 22.714], [0.329, 6.408, 22.716], [5.116, 7.777, 20.533], [0.327, 3.882, 22.906], [3.825, 7.667, 24.3], [5.573, 1.127, 24.666], [2.075, 10.252, 23.19], [1.673, 2.387, 20.108], [0.326, 9.132, 22.897], [2.078, 6.375, 24.67], [5.577, 5.008, 23.194], [3.509, 4.499, 19.156], [9.31, 2.358, 18.04], [5.54, 5.045, 21.057], [5.575, 10.256, 23.196], [9.08, 5.006, 23.198], [7.194, 7.616, 20.692], [2.515, 7.748, 20.358], [9.105, 4.709, 21.112], [0.461, 4.062, 20.23], [6.504, 2.428, 20.421], [2.074, 3.564, 24.727], [2.735, 6.159, 15.45], [3.826, 3.89, 22.91], [0.104, 6.15, 19.459], [2.056, 5.097, 21.133], [3.777, 6.143, 20.419], [8.925, 7.622, 17.558], [9.075, 1.125, 24.664], [3.827, 9.139, 22.911], [0.325, 1.158, 22.712], [8.601, 10.0, 16.36], [5.502, 10.367, 21.086], [7.325, 6.418, 22.716], [3.672, 10.759, 18.915], [9.102, 9.6, 18.18], [9.076, 3.567, 24.724], [5.574, 6.377, 24.668], [0.199, 3.966, 18.21], [7.326, 2.421, 24.293], [0.407, 7.61, 20.752], [7.325, 9.139, 22.909], [2.074, 1.122, 24.662], [3.825, 2.417, 24.295], [9.13, 5.762, 18.13], [4.332, 6.538, 18.215], [0.172, 9.2, 19.575], [5.815, 3.932, 18.407], [2.077, 8.771, 14.481], [2.777, 3.709, 14.181], [6.267, 2.768, 15.009], [0.164, 0.817, 18.254], [8.403, 0.826, 14.389], [9.089, 10.578, 21.135], [9.665, 2.61, 15.993], [6.975, 8.171, 16.073], [4.065, 2.478, 20.666], [8.871, 3.161, 11.628], [2.309, 1.957, 17.742], [8.733, 3.867, 13.917], [2.814, 7.954, 15.748], [7.173, 9.187, 13.945], [4.602, 2.814, 13.176], [4.43, 8.496, 15.866], [9.044, 7.81, 21.285], [7.446, 9.155, 19.429], [7.52, 6.172, 19.393], [4.66, 4.886, 17.61]]}, "run_times": ["melt and quench of 2 cells with the learned potential PET-MAD, 64 runs (165 atoms): 2,570 to 5,866 s each on 4 vCPUs (AMD EPYC, Intel Xeon).", "r²SCAN relaxation, 127 runs (165 atoms): 171 to 1,228 s each on 16 vCPUs (AMD EPYC, Intel Xeon).", "HSE06 single point, 4 runs (165 atoms): 699 to 2,235 s each on 16 vCPUs (AMD EPYC, Intel Xeon)."]}